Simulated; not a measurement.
{"material": "amorphous SiO₂/largely crystalline HfO₂ with an oxide layer of 75% In and 25% Lu", "family": "dipole layers between amorphous silica and largely crystalline hafnia", "design": {"dopant": "In", "codopant": "Lu", "share": 25}, "added_cations_1e14_per_cm2": {"In": 5.44, "Lu": 1.81}, "method": "Learned potentials made this structure. NEP89 quenched the two films, and PET-MAD relaxed them, and then, with every mass set to 25 u, melted the middle of the stack at 5000 K, held it at 3200 K for 4.5 ps, cooled it to 1400 K in 9 ps and then to 100 K, and relaxed it. r²SCAN at 500 eV (PAW, Γ point, dipole correction) then relaxed it for up to 12 steps, towards 0.12 eV/Å. Atoms tagged 0 stayed where the potentials put them, and those tagged 2 moved as one body. The undoped stacks' and crystalline oxides' values were calculated beforehand in the DFT code, with the same PAW files. A threshold shift is the vacuum step of a blank, which is the same stack with a layer of HfO₂, less this stack's.", "check_against_measurements": "This method missed its check: for six elements, differences between mean shifts were 0.32 V off, where 0.25 was allowed and predicting no change gives 0.44. That supports a large change's direction, and not its size. The other quantities are unchecked. No measured shift was compared for In. No measured shift was compared for Lu.", "limits": "There is no silicon channel, gate metal or fixed charge, and the layer was put at the interface by hand. The potentials have no explicit long-range electrostatics. PET-MAD's energies favour large dipoles more than r²SCAN's do, so it probably exaggerates differences between layers. The slab's free faces can set its gap. The melt's height is fixed by an assumed volume for each oxide, which the added thickness mostly repeats.", "note": "This is one small glass. Its step scatters from glass to glass by 0.6 to 1.2 V, depending on the layer, so only the mean of many is a prediction. A state's shares are as the DFT code divides it among the atoms, and another division would give other shares.", "zero_of_the_shifts": "The blank only adds HfO₂ to HfO₂, which should shift nothing, yet its vacuum step lies 0.26 ± 0.05 V from that of the stack with no layer, for an unknown cause. So the zero of these shifts is unsure by about that much, and those from the blank were mostly more negative than the measured ones. This layer's mean shift is negative from the blank and positive from the stack with no layer, so the calculation doesn't show which way it moves a threshold.", "threshold_shift_of_all_cells_V": {"mean": -0.205, "standard_error": 0.072, "cells": 127, "mean_from_the_stack_with_no_layer": 0.057}, "r2SCAN": {"vacuum_step_hafnia_less_silica_eV": -1.979, "slab_gap_eV": 2.581, "highest_filled_state_shares": {"Si": 0.03, "O": 0.93, "Hf": 0.0, "Lu": 0.04, "In": 0.0}, "lowest_empty_state_shares": {"Si": 0.04, "O": 0.56, "Hf": 0.02, "Lu": 0.01, "In": 0.36}, "threshold_shift_V": -0.163, "largest_force_left_eV_per_angstrom": 0.1, "dopants": {"In": {"effective_coordination_number": 4.48, "oxygen_bond_angstrom": 2.107, "share_of_its_oxygens_on_Si": 0.67, "share_of_its_oxygens_on_Hf": 0.33}, "Lu": {"effective_coordination_number": 3.92, "oxygen_bond_angstrom": 2.128, "share_of_its_oxygens_on_Si": 0.78, "share_of_its_oxygens_on_Hf": 0.22}}, "Si_O_Si_bridges": 37, "oxygens_on_one_Si": 22, "O_O_bonds": 0}, "structure_from_the_learned_potentials": {"cell_angstrom": [10.5, 10.5, 29.0], "elements": "Si Si O O O Si O Si Si O O Si O O Si O O O O O O Si O O Si Si Si Si O O O Si O O O O Si O Si O O O O O Si O O O Si O O Si O Si O O Si O O O Si O Si O O O O O Si O Si O Hf O Hf O O O O O O O O O Hf Hf Hf Hf O O O O O O O Hf Hf Hf O O O O O Hf Hf O O O O Hf O Hf O O O Hf O Hf Hf O Hf O O Hf O O O O Hf Hf Hf O Hf O O O O O Hf O Hf O O O Lu O O O O O O In In In In In O O O O O O Lu In", "tags": "11010011101110000100101101000010011000100000001101111100010111110011101111111111112121212122211211222122222122221212212212121221212111212111122211111111111111111111", "positions_angstrom": [[2.256, 4.872, 11.745], [5.779, 7.6, 9.47], [6.332, 1.3, 5.127], [5.648, 5.683, 16.38], [5.314, 8.679, 8.334], [4.929, 1.329, 5.98], [3.693, 0.8, 12.22], [0.12, 3.798, 10.201], [8.954, 0.867, 16.353], [9.841, 3.925, 6.854], [5.104, 6.369, 14.052], [1.57, 1.287, 16.476], [2.552, 5.29, 10.176], [1.359, 10.039, 5.373], [8.41, 9.022, 7.321], [3.289, 8.158, 5.554], [5.456, 6.79, 6.35], [10.26, 5.329, 9.883], [3.045, 9.826, 7.566], [9.927, 9.384, 6.892], [4.602, 6.636, 9.94], [8.284, 3.799, 7.315], [1.414, 10.047, 11.45], [0.034, 0.89, 16.11], [10.483, 0.13, 6.019], [8.222, 3.491, 17.282], [7.74, 1.018, 5.901], [6.879, 6.454, 7.045], [4.402, 2.863, 6.061], [0.426, 1.409, 6.889], [10.328, 9.116, 13.493], [3.821, 6.833, 6.333], [3.861, 0.31, 5.29], [3.427, 4.112, 12.565], [7.485, 2.196, 12.539], [8.003, 7.577, 6.716], [0.567, 2.962, 7.28], [3.082, 6.84, 7.811], [10.404, 10.065, 12.143], [7.867, 2.301, 6.888], [8.279, 9.181, 8.913], [9.19, 0.723, 5.147], [6.716, 6.516, 8.664], [3.444, 5.372, 5.706], [4.472, 10.071, 8.34], [1.948, 3.514, 6.706], [9.897, 6.01, 14.4], [3.837, 10.361, 9.835], [2.856, 9.693, 5.936], [10.018, 1.095, 12.537], [8.401, 9.885, 16.704], [3.507, 5.808, 9.03], [6.807, 8.064, 10.651], [8.875, 5.105, 13.556], [8.104, 3.951, 8.907], [0.556, 2.949, 8.898], [3.469, 4.04, 6.656], [8.197, 1.256, 15.022], [7.447, 10.14, 6.683], [2.239, 2.189, 15.34], [9.087, 2.415, 12.341], [9.895, 7.948, 16.126], [6.399, 6.119, 14.973], [1.165, 3.677, 11.454], [3.98, 4.497, 8.161], [5.157, 0.792, 7.514], [1.735, 6.173, 12.513], [6.789, 0.166, 10.628], [3.094, 10.083, 11.292], [7.414, 4.981, 6.62], [7.774, 9.444, 10.422], [9.17, 9.46, 11.252], [7.947, 6.118, 19.735], [2.491, 7.996, 20.21], [7.652, 1.399, 19.705], [3.729, 5.467, 17.946], [0.246, 10.082, 18.809], [6.58, 9.506, 13.522], [5.21, 1.898, 14.041], [0.922, 7.657, 18.148], [7.655, 4.206, 18.627], [9.47, 2.138, 20.137], [2.422, 9.548, 23.865], [5.618, 8.117, 20.261], [2.42, 2.864, 22.339], [2.395, 3.996, 18.599], [5.92, 8.113, 22.345], [9.353, 8.535, 18.112], [4.171, 6.71, 21.859], [5.81, 5.585, 19.583], [9.422, 9.544, 23.869], [7.67, 9.232, 22.052], [2.42, 1.488, 23.812], [9.433, 7.803, 20.185], [4.192, 2.948, 18.232], [4.173, 0.199, 23.436], [2.207, 9.17, 18.438], [10.395, 5.962, 16.487], [2.421, 6.738, 23.814], [0.671, 9.232, 22.049], [0.674, 6.711, 21.858], [7.869, 10.017, 19.29], [0.67, 3.982, 22.046], [5.921, 2.865, 22.339], [7.672, 0.198, 23.438], [2.418, 4.297, 23.866], [7.669, 6.712, 21.858], [8.349, 5.704, 12.196], [4.17, 1.461, 21.855], [7.671, 5.448, 23.438], [0.673, 1.46, 21.853], [9.421, 2.864, 22.339], [9.494, 5.135, 20.415], [5.922, 4.293, 23.868], [5.988, 2.543, 20.227], [4.17, 5.448, 23.44], [7.672, 1.46, 21.855], [6.074, 9.025, 18.642], [0.672, 5.448, 23.437], [9.421, 6.735, 23.812], [0.783, 1.265, 19.717], [4.171, 3.982, 22.051], [2.404, 5.374, 20.093], [9.421, 8.114, 22.343], [2.659, 0.2, 19.716], [4.174, 9.234, 22.048], [9.421, 1.484, 23.808], [9.389, 3.551, 13.495], [2.422, 8.114, 22.342], [4.213, 1.542, 19.728], [0.672, 0.199, 23.435], [4.128, 8.142, 18.032], [4.006, 6.683, 19.74], [1.385, 2.176, 17.907], [5.92, 9.542, 23.873], [5.545, 0.47, 18.75], [9.422, 4.295, 23.866], [2.373, 2.687, 20.21], [5.591, 4.39, 17.97], [7.405, 7.676, 18.227], [0.48, 6.283, 19.756], [5.922, 1.482, 23.806], [7.672, 3.982, 22.049], [5.918, 6.733, 23.814], [1.264, 7.411, 14.022], [9.303, 4.186, 16.388], [3.199, 8.225, 14.786], [2.356, 10.432, 16.886], [6.736, 3.28, 16.589], [3.69, 8.699, 11.839], [7.242, 7.417, 15.232], [5.954, 0.722, 12.425], [6.938, 2.794, 14.527], [3.258, 2.397, 13.594], [3.688, 6.739, 16.14], [8.468, 8.92, 14.682], [7.386, 4.896, 14.431], [0.807, 4.934, 18.089], [9.34, 6.382, 18.207], [8.559, 1.884, 17.657], [1.752, 6.112, 15.725], [9.319, 3.048, 10.891], [8.276, 5.551, 10.147], [4.841, 8.339, 13.479]]}, "structure_after_r2SCAN": {"cell_angstrom": [10.5, 10.5, 29.0], "elements": "Si Si O O O Si O Si Si O O Si O O Si O O O O O O Si O O Si Si Si Si O O O Si O O O O Si O Si O O O O O Si O O O Si O O Si O Si O O Si O O O Si O Si O O O O O Si O Si O Hf O Hf O O O O O O O O O Hf Hf Hf Hf O O O O O O O Hf Hf Hf O O O O O Hf Hf O O O O Hf O Hf O O O Hf O Hf Hf O Hf O O Hf O O O O Hf Hf Hf O Hf O O O O O Hf O Hf O O O Lu O O O O O O In In In In In O O O O O O Lu In", "tags": "11010011101110000100101101000010011000100000001101111100010111110011101111111111112121212122211211222122222122221212212212121221212111212111122211111111111111111111", "positions_angstrom": [[2.328, 4.846, 11.716], [5.793, 7.609, 9.47], [6.332, 1.3, 5.127], [5.675, 5.673, 16.154], [5.314, 8.679, 8.334], [4.929, 1.329, 5.98], [3.793, 0.798, 12.237], [0.159, 3.817, 10.19], [9.137, 0.915, 16.4], [9.841, 3.925, 6.854], [5.592, 6.342, 13.61], [1.768, 1.325, 16.517], [2.559, 5.311, 10.158], [1.359, 10.039, 5.373], [8.41, 9.022, 7.321], [3.289, 8.158, 5.554], [5.456, 6.79, 6.35], [10.281, 5.342, 9.868], [3.045, 9.826, 7.566], [9.927, 9.384, 6.892], [4.619, 6.639, 9.936], [8.284, 3.799, 7.315], [1.488, 10.053, 11.448], [0.224, 0.913, 16.198], [10.483, 0.13, 6.019], [8.436, 3.537, 17.304], [7.74, 1.018, 5.901], [6.879, 6.454, 7.045], [4.402, 2.863, 6.061], [0.426, 1.409, 6.889], [10.446, 9.13, 13.489], [3.821, 6.833, 6.333], [3.861, 0.31, 5.29], [3.521, 4.076, 12.49], [7.618, 2.236, 12.595], [8.003, 7.577, 6.716], [0.567, 2.962, 7.28], [3.082, 6.84, 7.811], [10.479, 10.063, 12.126], [7.867, 2.301, 6.888], [8.279, 9.181, 8.913], [9.19, 0.723, 5.147], [6.716, 6.516, 8.664], [3.444, 5.372, 5.706], [4.472, 10.071, 8.34], [1.948, 3.514, 6.706], [10.11, 6.051, 14.43], [3.88, 10.372, 9.841], [2.856, 9.693, 5.936], [10.106, 1.099, 12.502], [8.571, 9.937, 16.754], [3.524, 5.818, 9.02], [6.815, 8.086, 10.661], [9.101, 5.126, 13.581], [8.104, 3.951, 8.907], [0.556, 2.949, 8.898], [3.469, 4.04, 6.656], [8.392, 1.351, 15.084], [7.447, 10.14, 6.683], [2.414, 2.21, 15.357], [9.212, 2.447, 12.355], [10.066, 8.001, 16.178], [6.59, 6.146, 14.834], [1.217, 3.675, 11.428], [3.98, 4.497, 8.161], [5.157, 0.792, 7.514], [1.828, 6.128, 12.525], [6.878, 0.194, 10.659], [3.166, 10.098, 11.304], [7.414, 4.981, 6.62], [7.827, 9.447, 10.435], [9.244, 9.439, 11.242], [8.199, 6.166, 19.773], [2.74, 8.054, 20.26], [7.898, 1.441, 19.761], [3.955, 5.57, 17.979], [0.494, 10.162, 18.875], [6.76, 9.542, 13.526], [5.338, 1.958, 14.052], [1.166, 7.748, 18.2], [7.864, 4.313, 18.611], [9.721, 2.19, 20.18], [2.686, 9.594, 23.913], [5.869, 8.194, 20.297], [2.684, 2.909, 22.388], [2.644, 4.072, 18.635], [6.183, 8.158, 22.393], [9.595, 8.602, 18.164], [4.434, 6.755, 21.907], [6.04, 5.663, 19.565], [9.685, 9.59, 23.918], [7.933, 9.277, 22.101], [2.683, 1.533, 23.86], [9.69, 7.856, 20.233], [4.475, 3.062, 18.284], [4.436, 0.244, 23.485], [2.443, 9.258, 18.51], [10.598, 6.013, 16.511], [2.684, 6.784, 23.863], [0.934, 9.277, 22.098], [0.937, 6.756, 21.906], [8.115, 10.059, 19.347], [0.934, 4.027, 22.095], [6.184, 2.91, 22.388], [7.935, 0.243, 23.486], [2.682, 4.342, 23.914], [7.932, 6.757, 21.907], [8.556, 5.76, 12.244], [4.433, 1.506, 21.904], [7.934, 5.493, 23.486], [0.936, 1.505, 21.902], [9.684, 2.909, 22.387], [9.757, 5.182, 20.432], [6.185, 4.338, 23.917], [6.256, 2.586, 20.298], [4.434, 5.493, 23.489], [7.935, 1.505, 21.903], [6.331, 9.09, 18.67], [0.935, 5.493, 23.486], [9.685, 6.78, 23.861], [1.04, 1.343, 19.766], [4.434, 4.028, 22.1], [2.67, 5.424, 20.142], [9.684, 8.159, 22.392], [2.92, 0.283, 19.762], [4.437, 9.28, 22.096], [9.684, 1.529, 23.856], [9.611, 3.574, 13.485], [2.685, 8.16, 22.391], [4.483, 1.633, 19.771], [0.935, 0.244, 23.484], [4.358, 8.224, 18.068], [4.261, 6.748, 19.794], [1.642, 2.23, 17.943], [6.184, 9.587, 23.922], [5.801, 0.535, 18.81], [9.685, 4.34, 23.915], [2.631, 2.759, 20.248], [5.809, 4.523, 17.898], [7.648, 7.718, 18.288], [0.738, 6.352, 19.794], [6.185, 1.528, 23.855], [7.935, 4.028, 22.098], [6.181, 6.779, 23.863], [1.48, 7.455, 13.981], [9.55, 4.214, 16.442], [3.509, 8.168, 14.708], [2.567, 10.469, 16.914], [6.947, 3.354, 16.605], [3.731, 8.702, 11.86], [7.367, 7.439, 15.316], [6.084, 0.756, 12.46], [7.077, 2.832, 14.557], [3.383, 2.396, 13.574], [3.839, 6.893, 16.26], [8.628, 8.908, 14.727], [7.653, 4.91, 14.492], [1.078, 5.024, 18.107], [9.604, 6.453, 18.258], [8.747, 1.935, 17.712], [1.942, 6.233, 15.75], [9.356, 3.091, 10.896], [8.296, 5.527, 10.189], [5.088, 8.288, 13.325]]}, "run_times": ["melt and quench of 2 cells with the learned potential PET-MAD, 64 runs (164 atoms): 2,206 to 5,253 s each on 4 vCPUs (AMD EPYC, Intel Xeon).", "r²SCAN relaxation, 128 runs (164 atoms): 121 to 874 s each on 16 vCPUs (AMD EPYC, Intel Xeon).", "HSE06 single point, 4 runs (164 atoms): 380 to 559 s each on 16 vCPUs (AMD EPYC)."]}